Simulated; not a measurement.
{"subject": "Diffusion of one Ta adatom on Pt(111) under 1.5% of biaxial tension", "series": ["Adatoms on Pt(111) under 1.5% of biaxial tension, in which the adatom changes", "Ta adatoms on Pt(111), under strain, in which the biaxial strain changes"], "substrate": "The cell has Pt₆₄ and one adatom, in 11.25 × 11.25 Å at 60°, and is 22.3 Å high. It was cut from the fcc crystal (a = 3.918 Å in PBEsol), with close-packed rows along x, and its lowest 32 atoms are held. The clean slab was relaxed in each semilocal method, also from one random shake, which found nothing lower by over 0.02 eV. No other reconstruction was tried, whatever the real face does.", "method": {"PBEsol": "Plane-wave PAW in the DFT code, with a cutoff of 420 eV (the middle of a smooth one), 3 × 3 k-points centred on Γ, Gaussian smearing of 0.15 eV extrapolated to zero, and a dipole correction. Sites and saddles were run without spin, unless a test of each found a lower magnetic state. Each site and saddle is converged to 0.03 eV/Å on DFT's own forces, and each saddle's DFT curvature along its path is negative or nearly zero, unless a doubt says otherwise. Forces had an SCF tolerance of 1e-6 eV an atom, which is looser than the default. Each energy had the default, and the program's search for lower electronic states. In a magnetic slab that search keeps the order of the slab's moments.", "r²SCAN+rVV10": "Converged in the same way at its own lattice constant (+0.2%), with a cutoff of 570 eV. Its points began at PBEsol's, and it had no search of its own for other sites or paths.", "RPBE": "Converged in the same way at its own lattice constant (+1.9%), with a cutoff of 420 eV. Its points began at PBEsol's, and it had no search of its own for other sites or paths.", "search": "The learned potential PET-MAD-S v1.6.0 and then PET-OMAD-S v1.0.0, corrected to this case's 15 PBEsol points, proposed the structures. From 6 unlike places it found 2 sites and traced 2 paths between sites, and 4 exchanges with one surface atom, of which DFT followed the lowest if it came within about 0.6 eV of the hops. Every energy here is DFT's, but which sites a saddle joins, and the stability of each point in other directions, rest on that corrected potential. An exchange that DFT didn't follow can still end far below the adatom's lowest site.", "left_out": "The energies have no zero-point or thermal part, and no spin–orbit coupling. The cell is neutral, and the surface has no defects but those named."}, "known_errors": ["No measurement on a strained, capped, alloyed or partly covered metal was compared. Against 87 measured barriers on flat faces, mostly of metals, r²SCAN+rVV10's median error is 26% (0.08 eV), more often too high than too low, which misses our mark of 20%. Between cases that share an adatom or a substrate and differ by over 0.1 eV, it has the right order in 169 of 186 pairs, with a mean error of 47% of the mean difference. The measurements have errors too, and those of different laboratories sometimes differ severalfold. On the 67 that all three have, the median errors are 25% in r²SCAN+rVV10, 26% in PBEsol and 19% in RPBE.", "Against 26 measured adsorption energies of metal atoms, nearly all on metals, r²SCAN+rVV10's median error is 26% (0.53 eV; always guessing the measured median gives 15%), and it binds too strongly in 21. That misses our mark of 10%.", "A harder search from other starts, begun on another potential, was made for 24 random cases of this sort. It changed none of 31 barriers by over 0.03 eV, and 2 more had a value in only one of the searches. Rearranged structures are only met by chance, and it met one over 0.1 eV below the usual search's lowest in 1 of those cases. In one its lowest site was 1.6 eV (20%) higher.", "In 15 random cases on flat metals, two more layers with a finer k-mesh and more vacuum changed barriers by a mean of 0.01 eV (2% of their mean size) and at most 0.03 eV, and adsorption energies by a mean of 0.04 eV (1% or less of their mean size) and at most 0.14 eV. In 1 case the larger cell gave no barrier. In one more the two cells' lowest sites were unlike structures, 2.8 eV apart.", "In 11 random cases on flat metals, a wider cell changed barriers by a mean of 0.01 eV (3% of their mean size) and at most 0.07 eV, and adsorption energies by a mean of 0.04 eV (1% of their mean size) and at most 0.11 eV. In one more the two cells' lowest sites were unlike structures, 1.1 eV apart."], "meanings": "An adsorption energy is from the clean slab and the free atom, and is negative where the atom binds. A barrier for hopping is the highest saddle on the lowest route that was found from the adatom's lowest site to a copy of it, less that site's energy. A structure counts as rearranged, and not as a site, if an atom of the slab has left its place, or if the adatom lies over 2 Å below where it would touch the slab from above (by covalent radii).", "doubts": ["Some of these results are doubtful; see the notes after them."], "energies_eV": {"barrier for hopping, in the easiest direction": {"PBEsol": 0.348, "r²SCAN+rVV10": 0.364, "RPBE": 0.304}, "adsorption energy": {"PBEsol": -9.002, "r²SCAN+rVV10": -8.514, "RPBE": -7.714}}, "agreement_between_methods": ["The barrier for hopping spans 0.060 eV among these 3 methods, or 18% of their mean size.", "The adsorption energy spans 1.288 eV among these 3 methods, or 15% of their mean size.", "They agree on the sign of each energy that more than one of them gives."], "rates_per_second": {"about": "At 25, 100, 250 and 400 °C, for crossing one copy of that saddle from the site that its barrier counts from, by transition-state theory with no tunnelling or recrossing. Every method takes PBEsol's prefactors, which treat the adatom alone, on a held slab, as a quantum harmonic oscillator. The prefactors haven't been checked against measurements, and an error of 0.1 eV in a barrier changes a rate 49-fold at 25 °C and 5.6-fold at 400 °C.", "hopping, in the easiest direction": {"prefactor": "3.4e12, 3.3e12, 3.3e12, 3.3e12 (from vibrations of 4.0, 4.0 and 5.4 THz at the site, and 4.6 and 5.6 THz across the saddle)", "PBEsol": "4.4e6, 6.7e7, 1.5e9, 8.3e9", "r²SCAN+rVV10": "2.4e6, 4.1e7, 1.0e9, 6.3e9", "RPBE": "2.4e7, 2.6e8, 3.9e9, 1.8e10", "fastest_over_slowest": "10, 6.5, 3.8, 2.8"}}, "routes_in_PBEsol": {"barrier for hopping, in the easiest direction": "Routes of this height span the whole plane. On the corrected potential one of them has 2 moves, of 1.6 and 1.6 Å, and advances by (1.4, -2.4) Å."}, "sites_and_saddles_in_PBEsol": {"lowest site": {"place": "an fcc hollow (above no atom of the second layer)", "nearest_neighbours_A": "3 Pt at 2.36", "height_over_the_clean_slab's_outermost_atom_A": 1.57, "most_displaced_atom_of_the_slab": "Pt, by 0.27 Å", "adatom's_Bader_charge_e": 1.34, "adatom's_Hirshfeld_moment_muB": 0.0, "change_in_the_work_function_eV": -1.02, "atoms_around_the_adatom_A": "Ta 0.00 0.00 0.00; Pt 0.00 1.86 -1.45; Pt 1.61 -0.93 -1.45; Pt -1.61 -0.93 -1.45; Pt 2.83 1.63 -1.55; Pt -2.83 1.63 -1.55; Pt 0.00 -3.27 -1.55; Pt 1.38 0.80 -3.72; Pt -1.38 0.80 -3.72; Pt 0.00 -1.59 -3.72"}, "saddle of the hop": {"energy_over_the_lowest_site_eV": 0.348, "place": "a bridge", "nearest_neighbours_A": "2 Pt at 2.33, 1 Pt at 2.62, 1 Pt at 2.72", "height_over_the_clean_slab's_outermost_atom_A": 1.59, "most_displaced_atom_of_the_slab": "Pt, by 0.31 Å", "adatom's_Bader_charge_e": 1.36, "adatom's_Hirshfeld_moment_muB": 0.0, "change_in_the_work_function_eV": -1.03, "adatom's_rough_share_of_the_motion_along_the_path": 0.76, "atoms_around_the_adatom_A": "Ta 0.00 0.00 0.00; Pt -1.72 -0.06 -1.57; Pt 1.72 -0.06 -1.57; Pt 0.00 2.25 -1.33; Pt 0.00 -2.35 -1.37; Pt 0.00 -0.85 -3.72; Pt 2.88 2.42 -1.58; Pt -2.88 2.42 -1.58; Pt 2.87 -2.55 -1.59; Pt -2.87 -2.55 -1.59"}, "other site 1": {"energy_over_the_lowest_site_eV": 0.054, "place": "an hcp hollow (above an atom of the second layer)", "nearest_neighbours_A": "3 Pt at 2.36", "height_over_the_clean_slab's_outermost_atom_A": 1.54, "most_displaced_atom_of_the_slab": "Pt, by 0.26 Å", "adatom's_Bader_charge_e": 1.36, "adatom's_Hirshfeld_moment_muB": 0.0, "change_in_the_work_function_eV": -1.04, "atoms_around_the_adatom_A": "Ta 0.00 0.00 0.00; Pt 1.62 0.93 -1.45; Pt -1.62 0.93 -1.45; Pt 0.00 -1.87 -1.45; Pt 0.00 3.26 -1.51; Pt 2.83 -1.63 -1.51; Pt -2.83 -1.63 -1.51; Pt 0.00 0.00 -3.61"}}, "clean_surface": {"work_function_eV": {"PBEsol": 5.78, "r²SCAN+rVV10": 5.76, "RPBE": 5.51}, "top_layer's_d_band_centre_from_the_Fermi_level_eV": {"PBEsol": {"Pt": -2.26}}, "largest_Hirshfeld_moment_of_an_atom_muB": {"PBEsol": 0.0, "r²SCAN+rVV10": 0.37, "RPBE": 0.0}}, "free_atom": {"moment_muB": {"PBEsol": 3.0, "r²SCAN+rVV10": 3.0, "RPBE": 3.0}}, "notes_on_the_results": {"doubts": ["For the clean slab, the program warned in RPBE that it couldn't rule out a lower magnetic state.", "The clean slab is magnetic in r²SCAN+rVV10 (up to 0.37 μB on an atom), but not in PBEsol and RPBE. That magnetism may be an error of the functional, which its values then carry."]}, "run_times": ["r²SCAN+rVV10 relaxation of a bulk metal in the DFT code (1 atoms): 10 s on 8 vCPUs (AMD EPYC).", "r²SCAN+rVV10 relaxation of a clean slab (64 atoms): 1,357 s on 16 vCPUs (AMD EPYC).", "PBEsol relaxation of a bulk metal in the DFT code (1 atoms): 7 s on 8 vCPUs (AMD EPYC).", "PBEsol relaxation of a clean slab, 2 runs (64 atoms): 146 to 614 s each on 16 vCPUs (Intel Xeon).", "search for sites and paths on the learned potential PET-MAD-S v1.6.0 (65 atoms): 210 s on 8 vCPUs (AMD EPYC).", "PBEsol single points that steer the search in the DFT code, 4 runs (65 atoms): 12 to 14 s each on one H100.", "search for sites and paths on the learned potential PET-OMAD-S v1.0.0, corrected to the DFT points so far, 2 runs (65 atoms): 123 to 147 s each on 8 vCPUs (AMD EPYC).", "PBEsol points that settle a minimum, and its search for lower states, in the DFT code, 2 runs (65 atoms): 39 to 52 s each on one H100.", "PBEsol points that settle a saddle, and its search for lower states, in the DFT code (65 atoms): 55 s on one H100.", "PBEsol single point of a clean slab, with the search for lower states, in the DFT code (64 atoms): 325 s on 16 vCPUs (Intel Xeon).", "PBEsol states of a free atom in the DFT code (1 atoms): 16 s on 8 vCPUs (AMD EPYC).", "PBEsol single points for the adatom's vibrations in the DFT code, 2 runs (65 atoms): 18 to 21 s each on one H100.", "r²SCAN+rVV10 single point of a clean slab, with the search for lower states, in the DFT code (64 atoms): 622 s on 16 vCPUs (Intel Xeon).", "r²SCAN+rVV10 states of a free atom in the DFT code (1 atoms): 64 s on 8 vCPUs (AMD EPYC).", "r²SCAN+rVV10 points that settle a minimum, and its search for lower states, in the DFT code, 2 runs (65 atoms): 45 to 55 s each on one H100.", "r²SCAN+rVV10 points that settle a saddle, and its search for lower states, in the DFT code (65 atoms): 71 s on one H100.", "RPBE relaxation of a bulk metal in the DFT code (1 atoms): 8 s on 8 vCPUs (AMD EPYC).", "RPBE relaxation of a clean slab, 2 runs (64 atoms): 55 to 2,091 s each on 16 vCPUs (AMD EPYC, Intel Xeon).", "RPBE single point of a clean slab, with the search for lower states, in the DFT code (64 atoms): 738 s on 16 vCPUs (AMD EPYC).", "RPBE states of a free atom in the DFT code (1 atoms): 17 s on 8 vCPUs (AMD EPYC).", "RPBE points that settle a minimum, and its search for lower states, in the DFT code, 2 runs (65 atoms): 25 to 26 s each on one H100.", "RPBE points that settle a saddle, and its search for lower states, in the DFT code (65 atoms): 43 s on one H100."]}